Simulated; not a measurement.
{"property": "hyperfine couplings of a paramagnetic defect, as ESR and ENDOR would see them", "host": "monoclinic ZrO₂", "formula": "ZrO2", "defect": "Sc on a site of Zr", "symbol": "Sc_Zr", "charge": 0, "spin_S": "1/2", "method": "Every coupling is calculated by DFT, and not measured, in the plane-wave PAW program VASP 6.6.1 (a patched build), with the tensors as in Szász, Hornos, Marsman and Gali (Phys. Rev. B 88, 075202). Each is under its method's name: the screened hybrid HSE06; DD-PBE0, an unscreened hybrid with a share of 1/ε∞ = 0.206 of exact exchange (with ε∞ from r²SCAN in our DFT code); the meta-GGA r²SCAN; or the GGA PBEsol. With less exact exchange a trapped carrier tends to spread further. The cell has 144 sites, on r²SCAN's lattice from our DFT code, with the Γ point alone, a cutoff of 400 eV and the PAW files O, Sc_sv and Zr_sv_GW. The starting structure and the spin came from an earlier search over sites, shapes and spins, in r²SCAN and HSE06 in our DFT code. HSE06 relaxed it at that spin, aiming at forces under 0.05 eV/Å. Each method was then made self-consistent at that one structure and spin, from HSE06's orbitals. The contact term includes VASP's perturbative term for the core's polarisation at O and Sc, which VASP finds with a GGA's potential in every method. It leaves out the frozen core's polarisation at Zr. The calculation is scalar-relativistic, with no spin–orbit coupling, and so has no g shift and no orbital term. It has no vibrations either. Nuclear spins, moments and abundances are from EasySpin's table, after Stone (IAEA INDC(NDS)-0658 and 0650).", "lab_check": "For nuclei other than transition-metal guests' own, the method passed its check against 73 measured couplings of 45 centres: HSE06's median error in a coupling's size was 7%, with 65 within 30%. DD-PBE0's was 7%, r²SCAN's 10% and PBEsol's 19%. HSE06's median error in 16 measured quadrupole couplings' sizes was 8%, and 58 of 71 centres had the point group of their source's model. Signs weren't checked, and many of the measured values were read from abstracts or from others' tables. Another 8 measured centres have no finished calculation.", "known_error": "In tests in HSE06 on a few centres, the largest coupling of the atom with the most spin changed by up to 7% in a cell twice as large (5 centres, in SiC, AlN, Si₃N₄ and HfO₂), by up to 3% with a higher cutoff and finer grids (9 centres), and by under 1% when relaxed further (10). In the first two of those tests, weaker couplings changed by up to 11% and 6%. All of those were at the Γ point. For five more centres in smaller cells of InGaZnO₄, In₂O₃ and ZnO, three of them at a mean-value point, the higher cutoff and finer grids changed none by over 4%. In narrower gaps the spin reaches further, and the errors are larger: for Se⁺ in Si, in PBEsol, 512 sites on a mesh changed the nearest Si's coupling by about 20%, and a weaker one by over a factor of two. Each PAW file was tested on a few small radicals or free ions, against all-electron X2C in PySCF in the same functional, with the coupling's operator by our own code. Each isotope below has VASP's error in a for the worst test with s-like spin, and for the worst with pure p or d spin, whose a comes from polarisation alone, where there was such a test. Those errors are percentages of the all-electron HSE06 value, and a positive one lies on the side away from zero. With p or d spin, much of r²SCAN's and PBEsol's difference from HSE06 in a is this error in the core's treatment, so b and the atoms' spins compare the functionals more fairly. The field gradients weren't tested in that way. Quadrupole couplings of B, Zn, Ga, Ge and In may be somewhat off. Searching 61 defects again, with three times the random moves, found a lower state at 7 of their 183 stable charges (4%).", "definitions": "Couplings are for H = S·A·I, with the state's whole spin S, and include the sign of the isotope's magnetic moment. The isotropic part a is the contact term. The axial part b is half of the dipolar principal value of largest size, so an axial tensor has a + 2b along its axis and a − b across it. At g = 2, 28.0 MHz splits a line by 1 mT. Vzz is the electric field gradient's principal value of largest size, and η is |Vxx − Vyy|/|Vzz|. In the methods other than HSE06, b and Vzz are from the principal values whose axes lie nearest to HSE06's. An atom's spin is the net spin, in electrons, of all the space that is nearer to it than to any other atom, so a vacancy's is shared among its neighbours. The parts by angular momentum are those within its PAW sphere, which misses much of a diffuse orbital and can take in some of a neighbour's. Places are in Å from the defect's middle. They and the axes are in the Cartesian frame of the primitive cell below. A small v is a vacancy.", "notes": ["The search met a lower state, at this charge or another, in which the host had rearranged further or another defect had formed. That state wasn't taken as a start.", "A small a of Zr is rough, and wasn't used in finding the point group. The couplings were calculated with VASP's fine grid doubled. "], "structure_in_HSE06": {"in_words": "One Sc lies on a 7-fold site of Zr, with 7 O at 2.06 to 2.35 Å.", "atoms_as_element_x_y_z_spin": ["Sc 0.00 0.00 0.00 -0.01", "O 1.79 -0.99 0.22 0.03", "O -0.65 -1.40 -1.49 0.00", "O 0.85 0.83 1.80 0.03", "O -1.07 -1.47 1.17 0.00", "O -1.54 1.23 0.93 0.00", "O 1.33 1.56 -0.81 0.84", "O -1.05 1.20 -1.74 0.00"]}, "spin_on_all_atoms_by_element": {"HSE06": {"O": 1.04, "Sc": -0.01, "Zr": -0.03}, "DD-PBE0": {"O": 1.04, "Sc": -0.01, "Zr": -0.03}, "r²SCAN": {"O": 1.05, "Sc": -0.01, "Zr": -0.04}, "PBEsol": {"O": 1.05, "Sc": -0.01, "Zr": -0.04}}, "isotopes": {"⁴⁵Sc": {"I": "7/2", "γ/2π_MHz/T": 10.359, "Q_barn": -0.22, "natural_abundance_percent": 100.0, "tests_on_radicals": {"with pure d spin": {"all_electron_a_in_HSE06_MHz": -230, "VASP's_error_percent": {"HSE06": 3, "r²SCAN": -24, "PBEsol": 4}}, "with s-like spin": {"all_electron_a_in_HSE06_MHz": 1569, "VASP's_error_percent": {"HSE06": -4, "r²SCAN": 1, "PBEsol": -4}}, "VASP's_error_in_b_in_HSE06_percent": 13}}, "¹⁷O": {"I": "5/2", "γ/2π_MHz/T": -5.774, "Q_barn": -0.0256, "natural_abundance_percent": 0.038, "tests_on_radicals": {"with s-like spin": {"all_electron_a_in_HSE06_MHz": -275, "VASP's_error_percent": {"HSE06": 3, "r²SCAN": 15, "PBEsol": 6}}, "with pure p spin": {"all_electron_a_in_HSE06_MHz": -58.8, "VASP's_error_percent": {"HSE06": 5, "r²SCAN": 69, "PBEsol": 19}}, "VASP's_error_in_b_in_HSE06_percent": 2}}, "⁹¹Zr": {"I": "5/2", "γ/2π_MHz/T": -3.975, "Q_barn": -0.176, "natural_abundance_percent": 11.22, "tests_on_radicals": {"with pure d spin": {"all_electron_a_in_HSE06_MHz": 241, "VASP's_error_percent": {"HSE06": 16, "r²SCAN": 58}}, "with s-like spin": {"all_electron_a_in_HSE06_MHz": -255, "VASP's_error_percent": {"HSE06": -12, "r²SCAN": -9, "PBEsol": -10}}, "VASP's_error_in_b_in_HSE06_percent": 0}}}, "about_the_shells": "No symmetry was imposed on the runs. The approximate point group has those of the crystal's operations that keep the nearby atoms within 0.07 Å (0.2 Å in a flexible network, if its bonds match), and the main spins and their couplings within 15%, in HSE06 or on a mesh if one was run. Spins and tensors are averaged over it, since the supercell and its k-point often have less symmetry than the defect. Where they split like nuclei by more than that, the group found is too low. A shell is the nuclei of one element that lie about as far from the defect's middle and whose principal values match within about 5% of the largest, by symmetry or by chance. Its values are their mean, and its place, neighbours and axis are those of one of them. Only the defect's own atoms, those with the most spin and the most strongly coupled are given, and none that lies nearly as close to the defect's image in the next cell. The values are for one frozen structure, whose spin can be gathered on fewer atoms than ESR finds. A real centre that hops or tunnels between like distortions shows their average, and one on another of the host's sites may differ.", "approximate_point_group": "C1", "shells": [{"nucleus": "⁴⁵Sc", "count": 1, "role": "the defect's own", "place_Å": "0.00 0.00 0.00", "from_the_nearest_atom_with_the_most_spin_Å": 2.2, "neighbours": "7 O at 2.06 to 2.35 Å", "spin_on_each_atom": {"HSE06": -0.008, "DD-PBE0": -0.009, "r²SCAN": -0.011, "PBEsol": -0.009}, "spin_in_its_sphere_in_HSE06": {"s": -0.001, "p": -0.002, "d": -0.009}, "isotropic_a_MHz": {"HSE06": -12.2, "DD-PBE0": -11.7, "r²SCAN": -14.1, "PBEsol": -8.58}, "core's_part_of_a_in_HSE06_MHz": 1.25, "axial_b_MHz": {"HSE06": -0.28, "DD-PBE0": -0.31, "r²SCAN": -0.29, "PBEsol": -0.25}, "principal_values_in_HSE06_MHz": [-12.7, -12.1, -11.6], "quadrupole_coupling_eQVzz/h_MHz": {"HSE06": -13.2, "DD-PBE0": -13.0, "r²SCAN": -12.3, "PBEsol": -10.9}, "η_in_HSE06": 0.14}, {"nucleus": "¹⁷O", "count": 1, "role": "the one with the most spin in HSE06", "place_Å": "1.33 1.56 -0.81", "neighbours": "2 Zr at 2.17 to 2.26 Å and 1 Sc at 2.20 Å", "spin_on_each_atom": {"HSE06": 0.845, "DD-PBE0": 0.817, "r²SCAN": 0.723, "PBEsol": 0.527}, "spin_in_its_sphere_in_HSE06": {"s": 0.012, "p": 0.669}, "isotropic_a_MHz": {"HSE06": -43.8, "DD-PBE0": -40.1, "r²SCAN": -83.3, "PBEsol": -18.4}, "core's_part_of_a_in_HSE06_MHz": 105, "axial_b_MHz": {"HSE06": -124, "DD-PBE0": -120, "r²SCAN": -108, "PBEsol": -76.1}, "principal_values_in_HSE06_MHz": [-291, 80.2, 79.6], "axis_of_b_in_HSE06": "-0.51 0.66 0.55", "quadrupole_coupling_eQVzz/h_MHz": {"HSE06": -14.8, "DD-PBE0": -14.3, "r²SCAN": -12.5, "PBEsol": -8.29}, "η_in_HSE06": 0.09}, {"nucleus": "¹⁷O", "count": 1, "place_Å": "1.69 0.80 -3.37", "from_the_nearest_atom_with_the_most_spin_Å": 2.7, "neighbours": "3 Zr at 2.05 to 2.21 Å", "spin_on_each_atom": {"HSE06": 0.056, "DD-PBE0": 0.062, "r²SCAN": 0.075, "PBEsol": 0.084}, "spin_in_its_sphere_in_HSE06": {"s": 0.002, "p": 0.051}, "isotropic_a_MHz": {"HSE06": -11.0, "DD-PBE0": -10.5, "r²SCAN": -14.2, "PBEsol": -6.9}, "core's_part_of_a_in_HSE06_MHz": 8.25, "axial_b_MHz": {"HSE06": -9.81, "DD-PBE0": -10.7, "r²SCAN": -12.5, "PBEsol": -13.0}, "principal_values_in_HSE06_MHz": [-30.6, -1.38, -0.94], "axis_of_b_in_HSE06": "-0.16 -0.08 0.98", "quadrupole_coupling_eQVzz/h_MHz": {"HSE06": -1.44, "DD-PBE0": -1.5, "r²SCAN": -1.6, "PBEsol": -1.51}, "η_in_HSE06": 0.8}, {"nucleus": "¹⁷O", "count": 1, "place_Å": "1.76 4.14 0.24", "from_the_nearest_atom_with_the_most_spin_Å": 2.82, "neighbours": "3 Zr at 2.04 to 2.18 Å", "spin_on_each_atom": {"HSE06": 0.041, "DD-PBE0": 0.046, "r²SCAN": 0.057, "PBEsol": 0.067}, "spin_in_its_sphere_in_HSE06": {"s": 0.001, "p": 0.038}, "isotropic_a_MHz": {"HSE06": -6.81, "DD-PBE0": -6.48, "r²SCAN": -9.54, "PBEsol": -4.1}, "core's_part_of_a_in_HSE06_MHz": 6.15, "axial_b_MHz": {"HSE06": -7.35, "DD-PBE0": -8.05, "r²SCAN": -9.66, "PBEsol": -10.4}, "principal_values_in_HSE06_MHz": [-21.5, 0.74, 0.35], "axis_of_b_in_HSE06": "0.44 0.90 0.02", "quadrupole_coupling_eQVzz/h_MHz": {"HSE06": -1.11, "DD-PBE0": -1.15, "r²SCAN": -1.27, "PBEsol": -1.23}, "η_in_HSE06": 0.52}, {"nucleus": "¹⁷O", "count": 1, "place_Å": "1.79 -0.99 0.22", "from_the_nearest_atom_with_the_most_spin_Å": 2.79, "neighbours": "2 Zr at 2.02 to 2.13 Å and 1 Sc at 2.06 Å", "spin_on_each_atom": {"HSE06": 0.026, "DD-PBE0": 0.03, "r²SCAN": 0.044, "PBEsol": 0.058}, "spin_in_its_sphere_in_HSE06": {"s": 0.001, "p": 0.024}, "isotropic_a_MHz": {"HSE06": -4.79, "DD-PBE0": -4.82, "r²SCAN": -7.57, "PBEsol": -4.3}, "core's_part_of_a_in_HSE06_MHz": 3.81, "axial_b_MHz": {"HSE06": -4.7, "DD-PBE0": -5.37, "r²SCAN": -7.32, "PBEsol": -8.94}, "principal_values_in_HSE06_MHz": [-14.2, -0.17, -0.02], "axis_of_b_in_HSE06": "0.12 0.83 -0.55", "quadrupole_coupling_eQVzz/h_MHz": {"HSE06": 0.58, "DD-PBE0": 0.63, "r²SCAN": 0.78, "PBEsol": 0.88}, "η_in_HSE06": 0.41}, {"nucleus": "¹⁷O", "count": 1, "place_Å": "0.85 0.83 1.80", "from_the_nearest_atom_with_the_most_spin_Å": 2.74, "neighbours": "2 Zr at 2.02 to 2.05 Å and 1 Sc at 2.15 Å", "spin_on_each_atom": {"HSE06": 0.027, "DD-PBE0": 0.032, "r²SCAN": 0.047, "PBEsol": 0.061}, "spin_in_its_sphere_in_HSE06": {"s": 0.001, "p": 0.025}, "isotropic_a_MHz": {"HSE06": -3.9, "DD-PBE0": -3.87, "r²SCAN": -6.84, "PBEsol": -3.16}, "core's_part_of_a_in_HSE06_MHz": 4.11, "axial_b_MHz": {"HSE06": -5.05, "DD-PBE0": -5.77, "r²SCAN": -7.96, "PBEsol": -9.59}, "principal_values_in_HSE06_MHz": [-14.0, 1.28, 1.02], "axis_of_b_in_HSE06": "-0.25 -0.55 0.80", "quadrupole_coupling_eQVzz/h_MHz": {"HSE06": 0.77, "DD-PBE0": 0.81, "r²SCAN": 0.98, "PBEsol": 1.05}, "η_in_HSE06": 0.41}, {"nucleus": "⁹¹Zr", "count": 1, "place_Å": "3.09 2.79 -0.49", "from_the_nearest_atom_with_the_most_spin_Å": 2.17, "neighbours": "7 O at 2.04 to 2.24 Å", "spin_on_each_atom": {"HSE06": -0.014, "DD-PBE0": -0.014, "r²SCAN": -0.015, "PBEsol": -0.012}, "spin_in_its_sphere_in_HSE06": {"s": -0.003, "p": -0.001, "d": -0.011}, "isotropic_a_MHz": {"HSE06": 11.3, "DD-PBE0": 10.4, "r²SCAN": 10.1, "PBEsol": 7.42}, "axial_b_MHz": {"HSE06": 0.61, "DD-PBE0": 0.56, "r²SCAN": 0.52, "PBEsol": 0.33}, "principal_values_in_HSE06_MHz": [12.5, 11.1, 10.3], "axis_of_b_in_HSE06": "0.79 0.60 -0.08", "quadrupole_coupling_eQVzz/h_MHz": {"HSE06": 10.6, "DD-PBE0": 10.2, "r²SCAN": 8.57, "PBEsol": 6.8}, "η_in_HSE06": 0.88}, {"nucleus": "⁹¹Zr", "count": 1, "place_Å": "0.46 2.32 -2.75", "from_the_nearest_atom_with_the_most_spin_Å": 2.26, "neighbours": "7 O at 2.05 to 2.26 Å", "spin_on_each_atom": {"HSE06": -0.013, "DD-PBE0": -0.013, "r²SCAN": -0.013, "PBEsol": -0.011}, "spin_in_its_sphere_in_HSE06": {"s": -0.002, "p": -0.001, "d": -0.009}, "isotropic_a_MHz": {"HSE06": 8.44, "DD-PBE0": 8.06, "r²SCAN": 8.14, "PBEsol": 6.33}, "axial_b_MHz": {"HSE06": 0.52, "DD-PBE0": 0.48, "r²SCAN": 0.49, "PBEsol": 0.3}, "principal_values_in_HSE06_MHz": [9.48, 8.27, 7.58], "axis_of_b_in_HSE06": "0.35 -0.55 0.76", "quadrupole_coupling_eQVzz/h_MHz": {"HSE06": -29.8, "DD-PBE0": -29.6, "r²SCAN": -28.9, "PBEsol": -28.2}, "η_in_HSE06": 0.61}], "agreement_between_methods": {"about": "Each is against HSE06. The overlap is 1 − Σ|s − s′|/Σ(|s| + |s′|) over all atoms, and is 1 where their spins are the same. The counts and the mean are over the shells above that have a principal value of 5 MHz or more in HSE06, and the mean is of the changes' sizes, in the principal value whose axis lies nearest to that of HSE06's largest. DD-PBE0 has nearly HSE06's share of exact exchange in this host, so their agreement is little test.", "DD-PBE0": {"overlap_of_the_atoms'_spins": 0.97, "shells_with_the_same_sign_of_a": "8 of 8", "same_strongest_shell": true, "mean_change_in_the_largest_principal_value_percent": 6}, "r²SCAN": {"overlap_of_the_atoms'_spins": 0.88, "shells_with_the_same_sign_of_a": "8 of 8", "same_strongest_shell": true, "mean_change_in_the_largest_principal_value_percent": 27}, "PBEsol": {"overlap_of_the_atoms'_spins": 0.69, "shells_with_the_same_sign_of_a": "8 of 8", "same_strongest_shell": true, "mean_change_in_the_largest_principal_value_percent": 34}}, "host_crystal": {"space_group": "P2_1/c", "primitive_cell_Å": ["5.1534 0.0000 -0.0098", "0.0000 5.2249 0.0000", "-0.8617 0.0000 5.2606"], "supercell_matrix": [[-1, -2, -1], [1, -2, 1], [-2, 1, 1]], "nearest_image_Å": 12.5}, "run_times": ["a rough start in PBEsol or PBEsol+U, an HSE06 relaxation, and the couplings in HSE06 and then in the three other methods, in VASP (144 atoms): 7,345 s on 16 vCPUs (AMD EPYC)."]}